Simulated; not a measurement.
{"formula": "Y2Co2O7", "space_group": "R-3", "property": "relaxed structure and formation energy", "method": {"name": "r²SCAN+U (U = 2.3 eV on Co)", "program": "dft", "known_error": "On oxides and halides with a U in our tests, it missed measured formation enthalpies by 0.03 eV per atom and volumes by 1% on average. Its competing phases and elements may have used any of our builds. Put on one zero, their energies agreed within 0.13 meV per atom in nine of ten, but about one magnetic run in fifty ended in another state."}, "notes": ["A learned potential took the relaxation's first steps, and DFT finished it. No distortion of lower symmetry was looked for, except any that an order of spins or orbitals brings, so the crystal may be unstable against one.", "The hull is built from a list of measured and predicted phases of these elements, in the same method. Most of those were relaxed by a learned potential and then loosely by DFT, which in a few left the potential's cell as it was.", "The energies of the metals with a U, and of O₂, F₂ and Cl₂, each have a shift that is fitted to measured formation enthalpies.", "A label such as Y1 counts that element's sites, in the structure's order.", "The formation energy is relative to hcp Y (ferromagnetic in r²SCAN, unlike the real metal; the moments lower that metal by about 40 meV per Y atom), Co's fitted energy and O₂'s fitted energy.", "Our list of phases has no other structure of this formula, so none was compared.", "In our tests on oxides, the gap in r²SCAN with a U missed measured ones by 0.5 eV on average, and was about as often too wide as too narrow.", "r²SCAN+U can choose the wrong magnetic order, or give one to a crystal that really has none.", "With a U, an order of the d orbitals can distort a crystal far more than it really does."], "caution": "Some of these results are doubtful; see the notes after them.", "structure": {"cell": {"a": 6.96, "c": 16.989}, "sites": [["Y", "3a", 0, 0, 0], ["Y", "9d", 0.5, 0, 0.5], ["Co", "3b", 0, 0, 0.5], ["Co", "9e", 0.5, 0, 0], ["O", "6c", 0, 0, 0.1253], ["O", "18f", 0.0629, 0.5285, 0.359], ["O", "18f", 0.0632, 0.5331, 0.1092]], "relaxed_in": "r²SCAN+U (U = 2.3 eV on Co)", "before_relaxation": {"source": "a calculated one from the Materials Project", "space_group": "Fd-3m", "origin_choice": 2, "cell": {"a": 9.915}, "sites": [["Y", "16c", 0, 0, 0], ["Co", "16d", 0.5, 0.5, 0.5], ["O", "8a", 0.125, 0.125, 0.125], ["O", "48f", 0.4222, 0.125, 0.125]]}}, "values": {"formation_energy_eV_per_atom": -2.315, "energy_above_hull_meV_per_atom": 56, "band_gap_eV": 0.98, "gap_is_direct": false, "least_direct_gap_eV": 1.22, "density_g_per_cm3": 5.7, "volume_Å3_per_atom": 10.8, "magnetic_order": "ferrimagnetic", "kind_of_order_is_decided_in_this_method": true, "net_moment_μB_per_formula_unit": 0.0, "dimensions_of_bonding": 3, "is_polar": false, "nearest_neighbours_Å": {"Co–O": 1.88, "Y–O": 2.13}, "neighbours": {"Y1 and Y2": "8 O (2 at 2.13 and 6 at 2.42 to 2.44 Å, the nearest two 180° apart)", "Co1 and Co2": "6 O at 1.88 to 1.92 Å [CoO₆ octahedron, angles 84 to 96°]", "O1": "4 Y at 2.13 Å", "O2 and O3": "2 Co at 1.88 to 1.92 Å (133° apart) and 2 Y at 2.42 to 2.44 Å"}, "shortest_distances_of_other_pairs_Å": {"Y–Y": 3.47, "Y–Co": 3.47, "Co–Co": 3.47}, "lowest_mixture_of_other_formulas": [{"formula": "Y2O2(O2)", "space_group": "C2/m", "share_of_atoms": 0.545, "formation_energy_eV_per_atom": -3.329, "structure_is_by_analogy": true}, {"formula": "Co3O4", "space_group": "Fd-3m", "share_of_atoms": 0.424, "formation_energy_eV_per_atom": -1.309, "structure_is_from": "the Materials Project"}, {"formula": "O2", "share_of_atoms": 0.03}], "energy_above_that_mixture_meV_per_atom": 56}, "notes_on_the_results": {"notes": ["The crystal's structure is within 0.1 Å of space group Fd-3m.", "The crystal's relaxation began in space group Fd-3m with 22 atoms in the primitive cell, and didn't keep that symmetry.", "Through its 8 O, each Y shares edges with 6 Y and 6 Co. Through its 6 O, each Co shares edges with 6 Y, and corners with 6 Co (Co–O–Co 133°).", "Its opposed Co moments are equal, as in an antiferromagnet, and it counts as ferrimagnetic only because no symmetry relates their sites.", "Occupations of the d shells' natural orbitals, out of 1 for each spin, with U = 2.3 eV on Co: Co2, majority 1.00, 0.99 × 2, 0.57, 0.56 and minority 0.99, 0.98, 0.43, 0.36, 0.17; Co1, majority 1.00, 0.99 × 2, 0.57 × 2 and minority 0.99, 0.98, 0.42, 0.37, 0.17.", "The electrons with a U may settle in several states, and this is the lowest that a search found in this cell. The orbitals with a U have less symmetry than the starting structure, and the atoms were free to follow.", "The band gap is indirect, from the zone-boundary point k = (0, 0.5, 1) to Γ. Both edges of the gap belong to the spin of the positive moments. The least direct gap within one spin lies at Γ. Here k is in the reciprocal axes of the conventional cell."]}, "run_times": {"relaxation_and_ground_state": ["The learned potential PET-OMat, first guess at the structure, which DFT may not use (22 atoms): 9 s on 4 vCPUs (AMD EPYC).", "r²SCAN+U single point, 9 runs (22 atoms): from 16 s to 81 s (both of those: 4×4×4 k-mesh, spin-polarised) on 4 vCPUs, summing to 4.6 min.", "r²SCAN+U single point, 26 runs (spin-polarised): from 11 s (22 atoms, 48 k-points, light settings) to 49 s (44 atoms, 32 k-points, light settings) on 16 vCPUs, summing to 9.9 min.", "r²SCAN+U search for the lowest filling of the orbitals, 4 runs (22 atoms, spin-polarised, light settings): from 73 s (3×3×3 k-mesh) to 31 min (12 k-points) on 4 vCPUs (Intel Xeon), summing to 70 min.", "r²SCAN+U relaxation, 9 runs (spin-polarised): from 39 s (22 atoms, 180 k-points, 2 steps) to 3.6 min (22 atoms, 5×5×5 k-mesh, 17 steps) on 16 vCPUs, summing to 14 min.", "r²SCAN+U single point with band energies, 2 runs (22 atoms, 180 k-points, spin-polarised): 27 s (bands at 29 k-points) and 47 s (bands at 262 k-points) on 16 vCPUs (AMD EPYC).", "Together these used 12 vCPU-hours."]}}